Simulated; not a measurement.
{"material": "amorphous Ga₀.₉Ta₀.₁O₁.₆ on GaN", "family": "amorphous insulators on GaN and silicon carbide", "design": {"channel": "GaN", "host": "Ga", "guest": "Ta", "share": 0.1, "nitrogen": 0}, "what": "one periodic stack of amorphous Ga₀.₉Ta₀.₁O₁.₆ and GaN(0001), with two interfaces", "formula": "Ga163Ta5H18N120O86", "method": "Quenched from the melt with the learned potential PET-MAD, and partly relaxed in r²SCAN with the channel's inner planes held. The barriers use this stack's line-up, HSE06 edges for the channel, and dielectric-dependent PBE0 edges for the vibrating glass. The channel is two mirrored halves, whose backs are capped with hydrogen and face each other across a gap.", "check_against_measurements": {"summary": "Barriers for holes were compared with 18 photoemission values from three groups, mostly of simple oxides on GaN. A change of insulator within one group's values was 0.63 eV off, against 1.03 eV for predicting no change, but among the metal oxides alone it was hardly better than predicting no change. Barriers for electrons failed the same check (1.6 eV off, no better than no change), and oxynitrides, the interface's own dipole and the other properties are unchecked.", "properties": {"barrier for holes": {"bar": "missed, with an error in a change of 0.63 eV, where 0.5 was allowed and predicting no change gives 1.03", "least_change_taken_as_resolved": "0.65 eV"}}, "failed": {"barrier for electrons": "an error in a change of 1.63 eV, against a bar of 0.50 and 1.60 for predicting no change"}}, "known_limit": "Against 12 measured cases on GaN and SiC, ten of this method's conduction edges were within about 0.8 eV, as often high as low. MgO's was about 3 eV too low, and that of an oxide of Al and Ti 1.5 eV too high. So a change in the barrier for electrons between insulators was no better than predicting none.", "caveats": ["By our own rule, a cell is partly crystallised if its cations' strongest Bragg peak is over half a perfect crystal's. Glassy ones have 0.15 to 0.4 of it, and some lie between.", "The hybrid's gaps of these glasses can miss those of real films by about 2 eV either way. Silica's is 9.9 eV against a measured 8.9 (Afanas'ev and Stesmans, 2000), and MgO's barriers on GaN are 2.3 eV for holes and 0.1 for electrons, against a measured 1.2 and 2.8 (Supardan and colleagues, 2019)."], "against_photoemission": "This very pair wasn't compared. In the check's Ga₂O₃ on GaN, the insulator's conduction edge over the channel's valence edge is 0.38 eV below one group's measured value, and the barrier for holes is within 0.1 eV of one group's measured value. This design may miss by another amount.", "quench_ps": 14.1, "partly_crystallised": false, "strongest_bragg_peak_of_the_cations": 0.157, "barriers_ev": {"electrons": 0.358, "holes": 1.488}, "r2scan_gap_at_one_k_point_ev": 2.309, "largest_force_left_ev_angstrom": 0.105, "structure_from_learned_potential": {"lattice_angstrom": [[9.567, 5.524, 0.0], [-9.567, 5.524, 0.0], [0.0, 0.0, 46.105]], "sites_fractional": [["Ga", 0.0048, 0.5044, 0.6068], ["Ga", 0.1733, 0.8422, 0.6083], ["Ga", 0.0035, 0.0032, 0.6086], ["Ga", 0.1736, 0.3434, 0.6091], ["Ga", 0.3385, 0.6719, 0.6062], ["Ga", 0.3404, 0.1732, 0.6085], ["Ga", 0.5042, 0.5036, 0.6065], ["Ga", 0.671, 0.8333, 0.6074], ["Ga", 0.5069, 0.0033, 0.6102], ["Ga", 0.6745, 0.3394, 0.6095], ["Ga", 0.8362, 0.6692, 0.6097], ["Ga", 0.8395, 0.1695, 0.6083], ["N", 0.1712, 0.6742, 0.5946], ["N", 0.342, 0.0071, 0.5948], ["N", 0.1703, 0.1727, 0.5956], ["N", 0.3376, 0.5047, 0.5934], ["N", 0.506, 0.837, 0.594], ["N", 0.5072, 0.3364, 0.5946], ["N", 0.6716, 0.668, 0.5939], ["N", 0.8372, 0.0019, 0.5947], ["N", 0.6724, 0.1715, 0.5955], ["N", 0.8386, 0.506, 0.5945], ["N", 0.0022, 0.8359, 0.595], ["N", 0.0062, 0.3372, 0.5939], ["Ga", 0.167, 0.6679, 0.5521], ["Ga", 0.3351, 0.0011, 0.5526], ["Ga", 0.1671, 0.1677, 0.5527], ["Ga", 0.3334, 0.5001, 0.5516], ["Ga", 0.5011, 0.8344, 0.5521], ["Ga", 0.5012, 0.3332, 0.5523], ["Ga", 0.6677, 0.6669, 0.552], ["Ga", 0.8339, 0.0004, 0.5523], ["Ga", 0.6671, 0.1672, 0.553], ["Ga", 0.8335, 0.5009, 0.5524], ["Ga", 0.9998, 0.8331, 0.5526], ["Ga", 0.001, 0.3335, 0.5521], ["N", 0.0, 0.5, 0.5383], ["N", 0.1667, 0.8333, 0.5383], ["N", 0.0, 0.0, 0.5383], ["N", 0.1667, 0.3333, 0.5383], ["N", 0.3333, 0.6667, 0.5383], ["N", 0.3333, 0.1667, 0.5383], ["N", 0.5, 0.5, 0.5383], ["N", 0.6667, 0.8333, 0.5383], ["N", 0.5, 0.0, 0.5383], ["N", 0.6667, 0.3333, 0.5383], ["N", 0.8333, 0.6667, 0.5383], ["N", 0.8333, 0.1667, 0.5383], ["Ga", 0.0, 0.5, 0.4959], ["Ga", 0.1667, 0.8333, 0.4959], ["Ga", 0.0, 0.0, 0.4959], ["Ga", 0.1667, 0.3333, 0.4959], ["Ga", 0.3333, 0.6667, 0.4959], ["Ga", 0.3333, 0.1667, 0.4959], ["Ga", 0.5, 0.5, 0.4959], ["Ga", 0.6667, 0.8333, 0.4959], ["Ga", 0.5, 0.0, 0.4959], ["Ga", 0.6667, 0.3333, 0.4959], ["Ga", 0.8333, 0.6667, 0.4959], ["Ga", 0.8333, 0.1667, 0.4959], ["N", 0.1667, 0.6667, 0.482], ["N", 0.3333, 1.0, 0.482], ["N", 0.1667, 0.1667, 0.482], ["N", 0.3333, 0.5, 0.482], ["N", 0.5, 0.8333, 0.482], ["N", 0.5, 0.3333, 0.482], ["N", 0.6667, 0.6667, 0.482], ["N", 0.8333, 1.0, 0.482], ["N", 0.6667, 0.1667, 0.482], ["N", 0.8333, 0.5, 0.482], ["N", 0.0, 0.8333, 0.482], ["N", 1.0, 0.3333, 0.482], ["Ga", 0.1667, 0.6667, 0.4396], ["Ga", 0.3333, 1.0, 0.4396], ["Ga", 0.1667, 0.1667, 0.4396], ["Ga", 0.3333, 0.5, 0.4396], ["Ga", 0.5, 0.8333, 0.4396], ["Ga", 0.5, 0.3333, 0.4396], ["Ga", 0.6667, 0.6667, 0.4396], ["Ga", 0.8333, 1.0, 0.4396], ["Ga", 0.6667, 0.1667, 0.4396], ["Ga", 0.8333, 0.5, 0.4396], ["Ga", 0.0, 0.8333, 0.4396], ["Ga", 1.0, 0.3333, 0.4396], ["N", 0.0, 0.5, 0.4257], ["N", 0.1667, 0.8333, 0.4257], ["N", 0.0, 0.0, 0.4257], ["N", 0.1667, 0.3333, 0.4257], ["N", 0.3333, 0.6667, 0.4257], ["N", 0.3333, 0.1667, 0.4257], ["N", 0.5, 0.5, 0.4257], ["N", 0.6667, 0.8333, 0.4257], ["N", 0.5, 0.0, 0.4257], ["N", 0.6667, 0.3333, 0.4257], ["N", 0.8333, 0.6667, 0.4257], ["N", 0.8333, 0.1667, 0.4257], ["Ga", 0.0, 0.5, 0.3832], ["Ga", 0.1667, 0.8333, 0.3832], ["Ga", 0.0, 0.0, 0.3832], ["Ga", 0.1667, 0.3333, 0.3832], ["Ga", 0.3333, 0.6667, 0.3832], ["Ga", 0.3333, 0.1667, 0.3832], ["Ga", 0.5, 0.5, 0.3832], ["Ga", 0.6667, 0.8333, 0.3832], ["Ga", 0.5, 0.0, 0.3832], ["Ga", 0.6667, 0.3333, 0.3832], ["Ga", 0.8333, 0.6667, 0.3832], ["Ga", 0.8333, 0.1667, 0.3832], ["N", 0.1667, 0.6667, 0.3693], ["N", 0.3333, 1.0, 0.3693], ["N", 0.1667, 0.1667, 0.3693], ["N", 0.3333, 0.5, 0.3693], ["N", 0.5, 0.8333, 0.3693], ["N", 0.5, 0.3333, 0.3693], ["N", 0.6667, 0.6667, 0.3693], ["N", 0.8333, 1.0, 0.3693], ["N", 0.6667, 0.1667, 0.3693], ["N", 0.8333, 0.5, 0.3693], ["N", 0.0, 0.8333, 0.3693], ["N", 1.0, 0.3333, 0.3693], ["H", 0.3333, 1.0, 0.3472], ["H", 0.1667, 0.1667, 0.3472], ["H", 0.3333, 0.5, 0.3472], ["H", 0.5, 0.8333, 0.3472], ["H", 0.6667, 0.6667, 0.3472], ["H", 0.6667, 0.1667, 0.3472], ["H", 0.8333, 0.5, 0.3472], ["H", 0.0, 0.8333, 0.3472], ["H", 1.0, 0.3333, 0.3472], ["Ga", 0.9953, 0.4969, 0.9989], ["Ga", 0.159, 0.8249, 0.0019], ["Ga", 0.9962, 0.9971, 0.9984], ["Ga", 0.1664, 0.3307, 0.9994], ["Ga", 0.3303, 0.6592, 0.0005], ["Ga", 0.3291, 0.1601, 0.9999], ["Ga", 0.494, 0.4901, 0.9968], ["Ga", 0.6625, 0.832, 0.9989], ["Ga", 0.4974, 0.9936, 0.0017], ["Ga", 0.6628, 0.3267, 0.0029], ["Ga", 0.8317, 0.6655, 0.9973], ["Ga", 0.8332, 0.1633, 0.0019], ["N", 0.1622, 0.66, 0.014], ["N", 0.329, 0.9926, 0.0143], ["N", 0.1621, 0.1612, 0.0136], ["N", 0.3333, 0.4918, 0.0142], ["N", 0.4971, 0.8269, 0.0143], ["N", 0.4953, 0.3278, 0.0141], ["N", 0.6618, 0.6614, 0.0108], ["N", 0.83, 0.9948, 0.0143], ["N", 0.6643, 0.1595, 0.0152], ["N", 0.8301, 0.5001, 0.0137], ["N", 0.9945, 0.8306, 0.0136], ["N", 0.0011, 0.3344, 0.0137], ["Ga", 0.1662, 0.6653, 0.0563], ["Ga", 0.3329, 0.9995, 0.0565], ["Ga", 0.1658, 0.1658, 0.0558], ["Ga", 0.3338, 0.4982, 0.056], ["Ga", 0.5, 0.8322, 0.0564], ["Ga", 0.4988, 0.3332, 0.0561], ["Ga", 0.6658, 0.6654, 0.0547], ["Ga", 0.8331, 0.9989, 0.0562], ["Ga", 0.6665, 0.1655, 0.057], ["Ga", 0.8338, 0.5012, 0.056], ["Ga", 0.9987, 0.8333, 0.056], ["Ga", 0.0012, 0.3344, 0.0561], ["N", 0.0, 0.5, 0.0702], ["N", 0.1667, 0.8333, 0.0702], ["N", 0.0, 0.0, 0.0702], ["N", 0.1667, 0.3333, 0.0702], ["N", 0.3333, 0.6667, 0.0702], ["N", 0.3333, 0.1667, 0.0702], ["N", 0.5, 0.5, 0.0702], ["N", 0.6667, 0.8333, 0.0702], ["N", 0.5, 0.0, 0.0702], ["N", 0.6667, 0.3333, 0.0702], ["N", 0.8333, 0.6667, 0.0702], ["N", 0.8333, 0.1667, 0.0702], ["Ga", 0.0, 0.5, 0.1127], ["Ga", 0.1667, 0.8333, 0.1127], ["Ga", 0.0, 0.0, 0.1127], ["Ga", 0.1667, 0.3333, 0.1127], ["Ga", 0.3333, 0.6667, 0.1127], ["Ga", 0.3333, 0.1667, 0.1127], ["Ga", 0.5, 0.5, 0.1127], ["Ga", 0.6667, 0.8333, 0.1127], ["Ga", 0.5, 0.0, 0.1127], ["Ga", 0.6667, 0.3333, 0.1127], ["Ga", 0.8333, 0.6667, 0.1127], ["Ga", 0.8333, 0.1667, 0.1127], ["N", 0.1667, 0.6667, 0.1265], ["N", 0.3333, 1.0, 0.1265], ["N", 0.1667, 0.1667, 0.1265], ["N", 0.3333, 0.5, 0.1265], ["N", 0.5, 0.8333, 0.1265], ["N", 0.5, 0.3333, 0.1265], ["N", 0.6667, 0.6667, 0.1265], ["N", 0.8333, 1.0, 0.1265], ["N", 0.6667, 0.1667, 0.1265], ["N", 0.8333, 0.5, 0.1265], ["N", 0.0, 0.8333, 0.1265], ["N", 1.0, 0.3333, 0.1265], ["Ga", 0.1667, 0.6667, 0.169], ["Ga", 0.3333, 1.0, 0.169], ["Ga", 0.1667, 0.1667, 0.169], ["Ga", 0.3333, 0.5, 0.169], ["Ga", 0.5, 0.8333, 0.169], ["Ga", 0.5, 0.3333, 0.169], ["Ga", 0.6667, 0.6667, 0.169], ["Ga", 0.8333, 1.0, 0.169], ["Ga", 0.6667, 0.1667, 0.169], ["Ga", 0.8333, 0.5, 0.169], ["Ga", 0.0, 0.8333, 0.169], ["Ga", 1.0, 0.3333, 0.169], ["N", 0.0, 0.5, 0.1829], ["N", 0.1667, 0.8333, 0.1829], ["N", 0.0, 0.0, 0.1829], ["N", 0.1667, 0.3333, 0.1829], ["N", 0.3333, 0.6667, 0.1829], ["N", 0.3333, 0.1667, 0.1829], ["N", 0.5, 0.5, 0.1829], ["N", 0.6667, 0.8333, 0.1829], ["N", 0.5, 0.0, 0.1829], ["N", 0.6667, 0.3333, 0.1829], ["N", 0.8333, 0.6667, 0.1829], ["N", 0.8333, 0.1667, 0.1829], ["Ga", 0.0, 0.5, 0.2253], ["Ga", 0.1667, 0.8333, 0.2253], ["Ga", 0.0, 0.0, 0.2253], ["Ga", 0.1667, 0.3333, 0.2253], ["Ga", 0.3333, 0.6667, 0.2253], ["Ga", 0.3333, 0.1667, 0.2253], ["Ga", 0.5, 0.5, 0.2253], ["Ga", 0.6667, 0.8333, 0.2253], ["Ga", 0.5, 0.0, 0.2253], ["Ga", 0.6667, 0.3333, 0.2253], ["Ga", 0.8333, 0.6667, 0.2253], ["Ga", 0.8333, 0.1667, 0.2253], ["N", 0.1667, 0.6667, 0.2392], ["N", 0.3333, 1.0, 0.2392], ["N", 0.1667, 0.1667, 0.2392], ["N", 0.3333, 0.5, 0.2392], ["N", 0.5, 0.8333, 0.2392], ["N", 0.5, 0.3333, 0.2392], ["N", 0.6667, 0.6667, 0.2392], ["N", 0.8333, 1.0, 0.2392], ["N", 0.6667, 0.1667, 0.2392], ["N", 0.8333, 0.5, 0.2392], ["N", 0.0, 0.8333, 0.2392], ["N", 1.0, 0.3333, 0.2392], ["H", 0.3333, 1.0, 0.2613], ["H", 0.1667, 0.1667, 0.2613], ["H", 0.3333, 0.5, 0.2613], ["H", 0.5, 0.8333, 0.2613], ["H", 0.6667, 0.6667, 0.2613], ["H", 0.6667, 0.1667, 0.2613], ["H", 0.8333, 0.5, 0.2613], ["H", 0.0, 0.8333, 0.2613], ["H", 1.0, 0.3333, 0.2613], ["O", 0.6581, 0.1267, 0.9169], ["Ga", 0.1544, 0.1791, 0.7832], ["Ta", 0.1772, 0.0231, 0.6711], ["O", 0.1678, 0.6611, 0.9155], ["O", 0.3955, 0.523, 0.6989], ["O", 0.966, 0.9958, 0.9584], ["O", 0.661, 0.3011, 0.9639], ["O", 0.1512, 0.8154, 0.9612], ["O", 0.545, 0.204, 0.8666], ["O", 0.9816, 0.1441, 0.7694], ["O", 0.9596, 0.4959, 0.9589], ["O", 0.2053, 0.3886, 0.6497], ["Ga", 0.8282, 0.7325, 0.7393], ["O", 0.1534, 0.5997, 0.6993], ["Ga", 0.7275, 0.5113, 0.6773], ["O", 0.8541, 0.4147, 0.8623], ["O", 0.7432, 0.3998, 0.914], ["Ga", 0.5491, 0.7627, 0.8279], ["O", 0.2488, 0.0626, 0.8646], ["Ga", 0.1463, 0.1535, 0.8597], ["Ga", 0.7797, 0.9531, 0.7735], ["O", 0.3391, 0.6789, 0.6468], ["O", 0.2194, 0.811, 0.7455], ["Ga", 0.6874, 0.9936, 0.7087], ["O", 0.8343, 0.8555, 0.7976], ["Ga", 0.0066, 0.6624, 0.9389], ["O", 0.6705, 0.8534, 0.9582], ["Ga", 0.2749, 0.9783, 0.831], ["Ga", 0.8578, 0.3421, 0.666], ["Ga", 0.5943, 0.4362, 0.7649], ["O", 0.5367, 0.8176, 0.7009], ["Ga", 0.014, 0.3302, 0.7739], ["Ga", 0.5885, 0.3709, 0.9371], ["O", 0.4855, 0.5085, 0.7522], ["O", 0.2432, 0.094, 0.7611], ["Ga", 0.2874, 0.4638, 0.8682], ["Ta", 0.9741, 0.3529, 0.8497], ["O", 0.5475, 0.2659, 0.7489], ["O", 0.5259, 0.3603, 0.6912], ["O", 0.8169, 0.1699, 0.8635], ["O", 0.0043, 0.8277, 0.755], ["Ga", 0.1808, 0.537, 0.6652], ["O", 0.1815, 0.8921, 0.6468], ["O", 0.7117, 0.3646, 0.6492], ["O", 0.6403, 0.1452, 0.7067], ["O", 0.3209, 0.4857, 0.9087], ["O", 0.3219, 0.9065, 0.7967], ["O", 0.0494, 0.9084, 0.7001], ["Ga", 0.574, 0.7253, 0.889], ["O", 0.1078, 0.4824, 0.7484], ["O", 0.3191, 0.0581, 0.7029], ["O", 0.2575, 0.8208, 0.8533], ["Ga", 0.82, 0.0124, 0.8739], ["O", 0.1582, 0.53, 0.854], ["O", 0.1694, 0.202, 0.687], ["Ga", 0.2361, 0.6589, 0.7347], ["Ga", 0.3902, 0.5469, 0.7828], ["O", 0.4341, 0.2857, 0.9121], ["O", 0.4875, 0.4847, 0.6458], ["Ga", 0.9649, 0.9132, 0.8268], ["O", 0.6612, 0.8127, 0.6475], ["O", 0.7398, 0.0474, 0.7457], ["O", 0.3254, 0.19, 0.6485], ["Ga", 0.5038, 0.1972, 0.7074], ["O", 0.5584, 0.6257, 0.8062], ["Ga", 0.7389, 0.6524, 0.8054], ["O", 0.5092, 0.0339, 0.7606], ["Ga", 0.8113, 0.6419, 0.8778], ["O", 0.9527, 0.296, 0.9153], ["O", 0.5191, 0.9843, 0.649], ["O", 0.4853, 0.4436, 0.9565], ["O", 0.9996, 0.9992, 0.6497], ["O", 0.3124, 0.9556, 0.9095], ["O", 0.8522, 0.1817, 0.9625], ["Ga", 0.5052, 0.8237, 0.6616], ["O", 0.8536, 0.694, 0.9562], ["O", 0.9635, 0.3034, 0.6947], ["Ta", 0.9958, 0.1695, 0.9332], ["Ga", 0.6832, 0.1804, 0.7482], ["Ga", 0.311, 0.3356, 0.9324], ["Ga", 0.109, 0.7802, 0.7819], ["Ga", 0.9824, 0.16, 0.6767], ["O", 0.8354, 0.9877, 0.691], ["O", 0.7693, 0.5928, 0.7679], ["O", 0.662, 0.8627, 0.8598], ["O", 0.1089, 0.1116, 0.8196], ["O", 0.6199, 0.9087, 0.7986], ["O", 0.1598, 0.2968, 0.9594], ["Ga", 0.388, 0.1265, 0.8921], ["Ga", 0.9649, 0.4321, 0.7212], ["O", 0.4115, 0.1604, 0.8151], ["O", 0.8678, 0.1893, 0.6477], ["O", 0.6086, 0.4212, 0.8059], ["O", 0.2271, 0.3754, 0.7854], ["O", 0.9655, 0.9885, 0.8632], ["Ta", 0.3617, 0.3758, 0.6744], ["Ga", 0.1771, 0.7894, 0.8893], ["O", 0.0816, 0.6218, 0.7987], ["O", 0.9559, 0.3302, 0.811], ["O", 0.4485, 0.63, 0.86], ["O", 0.7225, 0.7122, 0.9046], ["Ga", 0.8132, 0.8327, 0.9389], ["Ga", 0.3141, 0.6375, 0.9267], ["Ga", 0.2092, 0.6711, 0.8271], ["O", 0.7426, 0.6686, 0.7016], ["O", 0.015, 0.4959, 0.6466], ["Ga", 0.5303, 0.6661, 0.7259], ["O", 0.4706, 0.9613, 0.9616], ["O", 0.3215, 0.6081, 0.9638], ["O", 0.8186, 0.6718, 0.6502], ["Ga", 0.81, 0.8208, 0.6713], ["O", 0.3574, 0.3436, 0.8513], ["O", 0.7059, 0.7989, 0.7445], ["Ga", 0.1662, 0.9429, 0.7323], ["Ga", 0.6018, 0.9567, 0.9354], ["Ta", 0.5205, 0.3413, 0.842], ["O", 0.0995, 0.8761, 0.8145], ["O", 0.9828, 0.7183, 0.8992], ["Ga", 0.7203, 0.2579, 0.8855], ["O", 0.8361, 0.9992, 0.9139], ["O", 0.4875, 0.7927, 0.9131], ["O", 0.8535, 0.3317, 0.7542], ["O", 0.6441, 0.4872, 0.865], ["O", 0.1103, 0.2972, 0.8633], ["Ga", 0.8195, 0.3148, 0.9415], ["Ga", 0.3144, 0.9729, 0.9493], ["Ga", 0.4528, 0.8624, 0.7803], ["O", 0.405, 0.6986, 0.7527], ["O", 0.3229, 0.1338, 0.9607], ["Ga", 0.4022, 0.0998, 0.7773], ["O", 0.8424, 0.7123, 0.8398], ["O", 0.8403, 0.4555, 0.6974], ["O", 0.3687, 0.6917, 0.8079], ["O", 0.1467, 0.1866, 0.9101]]}, "structure_after_r2scan": {"lattice_angstrom": [[9.567, 5.524, 0.0], [-9.567, 5.524, 0.0], [0.0, 0.0, 46.105]], "sites_fractional": [["Ga", 0.0033, 0.5044, 0.6069], ["Ga", 0.1717, 0.8424, 0.6085], ["Ga", 0.0019, 0.0032, 0.6085], ["Ga", 0.1722, 0.3439, 0.6091], ["Ga", 0.3374, 0.6722, 0.6062], ["Ga", 0.339, 0.1735, 0.6088], ["Ga", 0.5024, 0.5038, 0.6066], ["Ga", 0.6697, 0.8333, 0.6076], ["Ga", 0.5062, 0.0039, 0.6103], ["Ga", 0.6729, 0.3396, 0.6096], ["Ga", 0.8348, 0.6692, 0.6098], ["Ga", 0.8384, 0.17, 0.6083], ["N", 0.17, 0.6745, 0.5947], ["N", 0.3406, 0.0075, 0.5951], ["N", 0.1693, 0.1731, 0.5957], ["N", 0.3365, 0.5052, 0.5934], ["N", 0.5052, 0.8374, 0.5941], ["N", 0.5056, 0.3367, 0.5948], ["N", 0.6702, 0.6682, 0.594], ["N", 0.8358, 0.0021, 0.5948], ["N", 0.6716, 0.1721, 0.5956], ["N", 0.8374, 0.5062, 0.5946], ["N", 0.001, 0.8361, 0.5951], ["N", 0.0052, 0.3377, 0.5939], ["Ga", 0.1669, 0.668, 0.5521], ["Ga", 0.335, 0.0012, 0.5527], ["Ga", 0.167, 0.1678, 0.5528], ["Ga", 0.3333, 0.5002, 0.5516], ["Ga", 0.501, 0.8345, 0.5521], ["Ga", 0.5011, 0.3332, 0.5524], ["Ga", 0.6676, 0.6669, 0.552], ["Ga", 0.8337, 0.0004, 0.5523], ["Ga", 0.6669, 0.1673, 0.553], ["Ga", 0.8334, 0.501, 0.5524], ["Ga", 0.9996, 0.8331, 0.5526], ["Ga", 0.0009, 0.3336, 0.5521], ["N", 0.0, 0.5, 0.5383], ["N", 0.1667, 0.8333, 0.5383], ["N", 0.0, 0.0, 0.5383], ["N", 0.1667, 0.3333, 0.5383], ["N", 0.3333, 0.6667, 0.5383], ["N", 0.3333, 0.1667, 0.5383], ["N", 0.5, 0.5, 0.5383], ["N", 0.6667, 0.8333, 0.5383], ["N", 0.5, 0.0, 0.5383], ["N", 0.6667, 0.3333, 0.5383], ["N", 0.8333, 0.6667, 0.5383], ["N", 0.8333, 0.1667, 0.5383], ["Ga", 0.0, 0.5, 0.4959], ["Ga", 0.1667, 0.8333, 0.4959], ["Ga", 0.0, 0.0, 0.4959], ["Ga", 0.1667, 0.3333, 0.4959], ["Ga", 0.3333, 0.6667, 0.4959], ["Ga", 0.3333, 0.1667, 0.4959], ["Ga", 0.5, 0.5, 0.4959], ["Ga", 0.6667, 0.8333, 0.4959], ["Ga", 0.5, 0.0, 0.4959], ["Ga", 0.6667, 0.3333, 0.4959], ["Ga", 0.8333, 0.6667, 0.4959], ["Ga", 0.8333, 0.1667, 0.4959], ["N", 0.1667, 0.6667, 0.482], ["N", 0.3333, 1.0, 0.482], ["N", 0.1667, 0.1667, 0.482], ["N", 0.3333, 0.5, 0.482], ["N", 0.5, 0.8333, 0.482], ["N", 0.5, 0.3333, 0.482], ["N", 0.6667, 0.6667, 0.482], ["N", 0.8333, 1.0, 0.482], ["N", 0.6667, 0.1667, 0.482], ["N", 0.8333, 0.5, 0.482], ["N", 0.0, 0.8333, 0.482], ["N", 1.0, 0.3333, 0.482], ["Ga", 0.1667, 0.6667, 0.4396], ["Ga", 0.3333, 1.0, 0.4396], ["Ga", 0.1667, 0.1667, 0.4396], ["Ga", 0.3333, 0.5, 0.4396], ["Ga", 0.5, 0.8333, 0.4396], ["Ga", 0.5, 0.3333, 0.4396], ["Ga", 0.6667, 0.6667, 0.4396], ["Ga", 0.8333, 1.0, 0.4396], ["Ga", 0.6667, 0.1667, 0.4396], ["Ga", 0.8333, 0.5, 0.4396], ["Ga", 0.0, 0.8333, 0.4396], ["Ga", 1.0, 0.3333, 0.4396], ["N", 0.0, 0.5, 0.4257], ["N", 0.1667, 0.8333, 0.4257], ["N", 0.0, 0.0, 0.4257], ["N", 0.1667, 0.3333, 0.4257], ["N", 0.3333, 0.6667, 0.4257], ["N", 0.3333, 0.1667, 0.4257], ["N", 0.5, 0.5, 0.4257], ["N", 0.6667, 0.8333, 0.4257], ["N", 0.5, 0.0, 0.4257], ["N", 0.6667, 0.3333, 0.4257], ["N", 0.8333, 0.6667, 0.4257], ["N", 0.8333, 0.1667, 0.4257], ["Ga", 0.0, 0.5, 0.3832], ["Ga", 0.1667, 0.8333, 0.3832], ["Ga", 0.0, 0.0, 0.3832], ["Ga", 0.1667, 0.3333, 0.3832], ["Ga", 0.3333, 0.6667, 0.3832], ["Ga", 0.3333, 0.1667, 0.3832], ["Ga", 0.5, 0.5, 0.3832], ["Ga", 0.6667, 0.8333, 0.3832], ["Ga", 0.5, 0.0, 0.3832], ["Ga", 0.6667, 0.3333, 0.3832], ["Ga", 0.8333, 0.6667, 0.3832], ["Ga", 0.8333, 0.1667, 0.3832], ["N", 0.1667, 0.6667, 0.3693], ["N", 0.3333, 1.0, 0.3693], ["N", 0.1667, 0.1667, 0.3693], ["N", 0.3333, 0.5, 0.3693], ["N", 0.5, 0.8333, 0.3693], ["N", 0.5, 0.3333, 0.3693], ["N", 0.6667, 0.6667, 0.3693], ["N", 0.8333, 1.0, 0.3693], ["N", 0.6667, 0.1667, 0.3693], ["N", 0.8333, 0.5, 0.3693], ["N", 0.0, 0.8333, 0.3693], ["N", 1.0, 0.3333, 0.3693], ["H", 0.3333, 1.0, 0.3472], ["H", 0.1667, 0.1667, 0.3472], ["H", 0.3333, 0.5, 0.3472], ["H", 0.5, 0.8333, 0.3472], ["H", 0.6667, 0.6667, 0.3472], ["H", 0.6667, 0.1667, 0.3472], ["H", 0.8333, 0.5, 0.3472], ["H", 0.0, 0.8333, 0.3472], ["H", 1.0, 0.3333, 0.3472], ["Ga", 0.9944, 0.4975, 0.999], ["Ga", 0.1585, 0.8258, 0.002], ["Ga", 0.9956, 0.9979, 0.9985], ["Ga", 0.1654, 0.3309, 0.9997], ["Ga", 0.3297, 0.6598, 0.0007], ["Ga", 0.329, 0.1607, 0.0001], ["Ga", 0.4931, 0.4908, 0.9973], ["Ga", 0.6619, 0.8325, 0.9991], ["Ga", 0.4968, 0.994, 0.0018], ["Ga", 0.6621, 0.3276, 0.0032], ["Ga", 0.8312, 0.6664, 0.9976], ["Ga", 0.8322, 0.1637, 0.0021], ["N", 0.1615, 0.6605, 0.014], ["N", 0.3288, 0.9931, 0.0144], ["N", 0.1619, 0.1617, 0.0135], ["N", 0.3323, 0.4923, 0.0142], ["N", 0.4966, 0.8275, 0.0145], ["N", 0.4947, 0.3285, 0.0142], ["N", 0.6614, 0.6621, 0.011], ["N", 0.83, 0.9956, 0.0143], ["N", 0.6637, 0.1602, 0.0152], ["N", 0.8298, 0.5008, 0.0138], ["N", 0.9942, 0.8316, 0.0136], ["N", 0.0003, 0.3347, 0.0137], ["Ga", 0.166, 0.6654, 0.0563], ["Ga", 0.3329, 0.9995, 0.0566], ["Ga", 0.1657, 0.1658, 0.0558], ["Ga", 0.3336, 0.4983, 0.0561], ["Ga", 0.5, 0.8324, 0.0565], ["Ga", 0.4986, 0.3332, 0.0562], ["Ga", 0.6657, 0.6655, 0.0549], ["Ga", 0.8331, 0.9991, 0.0563], ["Ga", 0.6663, 0.1655, 0.0571], ["Ga", 0.8338, 0.5014, 0.0561], ["Ga", 0.9986, 0.8334, 0.056], ["Ga", 0.0011, 0.3346, 0.0561], ["N", 0.0, 0.5, 0.0702], ["N", 0.1667, 0.8333, 0.0702], ["N", 0.0, 0.0, 0.0702], ["N", 0.1667, 0.3333, 0.0702], ["N", 0.3333, 0.6667, 0.0702], ["N", 0.3333, 0.1667, 0.0702], ["N", 0.5, 0.5, 0.0702], ["N", 0.6667, 0.8333, 0.0702], ["N", 0.5, 0.0, 0.0702], ["N", 0.6667, 0.3333, 0.0702], ["N", 0.8333, 0.6667, 0.0702], ["N", 0.8333, 0.1667, 0.0702], ["Ga", 0.0, 0.5, 0.1127], ["Ga", 0.1667, 0.8333, 0.1127], ["Ga", 0.0, 0.0, 0.1127], ["Ga", 0.1667, 0.3333, 0.1127], ["Ga", 0.3333, 0.6667, 0.1127], ["Ga", 0.3333, 0.1667, 0.1127], ["Ga", 0.5, 0.5, 0.1127], ["Ga", 0.6667, 0.8333, 0.1127], ["Ga", 0.5, 0.0, 0.1127], ["Ga", 0.6667, 0.3333, 0.1127], ["Ga", 0.8333, 0.6667, 0.1127], ["Ga", 0.8333, 0.1667, 0.1127], ["N", 0.1667, 0.6667, 0.1265], ["N", 0.3333, 1.0, 0.1265], ["N", 0.1667, 0.1667, 0.1265], ["N", 0.3333, 0.5, 0.1265], ["N", 0.5, 0.8333, 0.1265], ["N", 0.5, 0.3333, 0.1265], ["N", 0.6667, 0.6667, 0.1265], ["N", 0.8333, 1.0, 0.1265], ["N", 0.6667, 0.1667, 0.1265], ["N", 0.8333, 0.5, 0.1265], ["N", 0.0, 0.8333, 0.1265], ["N", 1.0, 0.3333, 0.1265], ["Ga", 0.1667, 0.6667, 0.169], ["Ga", 0.3333, 1.0, 0.169], ["Ga", 0.1667, 0.1667, 0.169], ["Ga", 0.3333, 0.5, 0.169], ["Ga", 0.5, 0.8333, 0.169], ["Ga", 0.5, 0.3333, 0.169], ["Ga", 0.6667, 0.6667, 0.169], ["Ga", 0.8333, 1.0, 0.169], ["Ga", 0.6667, 0.1667, 0.169], ["Ga", 0.8333, 0.5, 0.169], ["Ga", 0.0, 0.8333, 0.169], ["Ga", 1.0, 0.3333, 0.169], ["N", 0.0, 0.5, 0.1829], ["N", 0.1667, 0.8333, 0.1829], ["N", 0.0, 0.0, 0.1829], ["N", 0.1667, 0.3333, 0.1829], ["N", 0.3333, 0.6667, 0.1829], ["N", 0.3333, 0.1667, 0.1829], ["N", 0.5, 0.5, 0.1829], ["N", 0.6667, 0.8333, 0.1829], ["N", 0.5, 0.0, 0.1829], ["N", 0.6667, 0.3333, 0.1829], ["N", 0.8333, 0.6667, 0.1829], ["N", 0.8333, 0.1667, 0.1829], ["Ga", 0.0, 0.5, 0.2253], ["Ga", 0.1667, 0.8333, 0.2253], ["Ga", 0.0, 0.0, 0.2253], ["Ga", 0.1667, 0.3333, 0.2253], ["Ga", 0.3333, 0.6667, 0.2253], ["Ga", 0.3333, 0.1667, 0.2253], ["Ga", 0.5, 0.5, 0.2253], ["Ga", 0.6667, 0.8333, 0.2253], ["Ga", 0.5, 0.0, 0.2253], ["Ga", 0.6667, 0.3333, 0.2253], ["Ga", 0.8333, 0.6667, 0.2253], ["Ga", 0.8333, 0.1667, 0.2253], ["N", 0.1667, 0.6667, 0.2392], ["N", 0.3333, 1.0, 0.2392], ["N", 0.1667, 0.1667, 0.2392], ["N", 0.3333, 0.5, 0.2392], ["N", 0.5, 0.8333, 0.2392], ["N", 0.5, 0.3333, 0.2392], ["N", 0.6667, 0.6667, 0.2392], ["N", 0.8333, 1.0, 0.2392], ["N", 0.6667, 0.1667, 0.2392], ["N", 0.8333, 0.5, 0.2392], ["N", 0.0, 0.8333, 0.2392], ["N", 1.0, 0.3333, 0.2392], ["H", 0.3333, 1.0, 0.2613], ["H", 0.1667, 0.1667, 0.2613], ["H", 0.3333, 0.5, 0.2613], ["H", 0.5, 0.8333, 0.2613], ["H", 0.6667, 0.6667, 0.2613], ["H", 0.6667, 0.1667, 0.2613], ["H", 0.8333, 0.5, 0.2613], ["H", 0.0, 0.8333, 0.2613], ["H", 1.0, 0.3333, 0.2613], ["O", 0.6535, 0.1288, 0.917], ["Ga", 0.1459, 0.1818, 0.7837], ["Ta", 0.1734, 0.0241, 0.671], ["O", 0.167, 0.6652, 0.9158], ["O", 0.391, 0.5247, 0.699], ["O", 0.9641, 0.9975, 0.9583], ["O", 0.6587, 0.3032, 0.9641], ["O", 0.1501, 0.8174, 0.9613], ["O", 0.537, 0.2057, 0.8668], ["O", 0.9719, 0.1467, 0.7709], ["O", 0.9575, 0.4976, 0.9589], ["O", 0.2022, 0.3908, 0.6497], ["Ga", 0.8197, 0.7339, 0.7398], ["O", 0.1497, 0.5989, 0.6994], ["Ga", 0.7257, 0.5144, 0.6774], ["O", 0.8464, 0.42, 0.863], ["O", 0.736, 0.4009, 0.9142], ["Ga", 0.5408, 0.765, 0.8285], ["O", 0.2391, 0.0641, 0.8652], ["Ga", 0.1375, 0.1561, 0.86], ["Ga", 0.7698, 0.9539, 0.774], ["O", 0.3371, 0.6815, 0.6468], ["O", 0.2092, 0.8119, 0.7455], ["Ga", 0.682, 0.9953, 0.7088], ["O", 0.8244, 0.8566, 0.7982], ["Ga", 0.0048, 0.6643, 0.9391], ["O", 0.6694, 0.8545, 0.9586], ["Ga", 0.2634, 0.9804, 0.8313], ["Ga", 0.8548, 0.3442, 0.6661], ["Ga", 0.5859, 0.4381, 0.7652], ["O", 0.5306, 0.8192, 0.7011], ["Ga", 0.0062, 0.3339, 0.7748], ["Ga", 0.5812, 0.3689, 0.9376], ["O", 0.4761, 0.5102, 0.7528], ["O", 0.2347, 0.0967, 0.7616], ["Ga", 0.2796, 0.4666, 0.8685], ["Ta", 0.9668, 0.3593, 0.8503], ["O", 0.5406, 0.2691, 0.7487], ["O", 0.5221, 0.3637, 0.6913], ["O", 0.8092, 0.1743, 0.8638], ["O", 0.9955, 0.8314, 0.7555], ["Ga", 0.1791, 0.5403, 0.6652], ["O", 0.1774, 0.8927, 0.647], ["O", 0.7089, 0.3664, 0.6493], ["O", 0.6323, 0.1455, 0.7073], ["O", 0.316, 0.4891, 0.9089], ["O", 0.3116, 0.9087, 0.7968], ["O", 0.0446, 0.9117, 0.7002], ["Ga", 0.5708, 0.7266, 0.889], ["O", 0.0995, 0.4851, 0.749], ["O", 0.3126, 0.062, 0.7036], ["O", 0.2514, 0.8247, 0.8534], ["Ga", 0.8114, 0.0168, 0.8743], ["O", 0.151, 0.5351, 0.8544], ["O", 0.1644, 0.204, 0.6866], ["Ga", 0.2268, 0.6607, 0.7349], ["Ga", 0.3812, 0.5494, 0.7834], ["O", 0.4282, 0.288, 0.9124], ["O", 0.4827, 0.4854, 0.6459], ["Ga", 0.955, 0.914, 0.8273], ["O", 0.6589, 0.8134, 0.6478], ["O", 0.7315, 0.0474, 0.7459], ["O", 0.3231, 0.1901, 0.649], ["Ga", 0.4981, 0.2003, 0.7078], ["O", 0.5494, 0.6279, 0.8066], ["Ga", 0.7292, 0.6526, 0.806], ["O", 0.5032, 0.0377, 0.7619], ["Ga", 0.8056, 0.6402, 0.8781], ["O", 0.9495, 0.2991, 0.9157], ["O", 0.5177, 0.9856, 0.6491], ["O", 0.481, 0.4444, 0.9569], ["O", 0.9958, 0.9998, 0.6497], ["O", 0.3083, 0.9578, 0.9095], ["O", 0.8474, 0.182, 0.9626], ["Ga", 0.5033, 0.8248, 0.6617], ["O", 0.8529, 0.6964, 0.9564], ["O", 0.9553, 0.3017, 0.6953], ["Ta", 0.9917, 0.1712, 0.9334], ["Ga", 0.6751, 0.1809, 0.7485], ["Ga", 0.3071, 0.3402, 0.9324], ["Ga", 0.0991, 0.7815, 0.7822], ["Ga", 0.977, 0.1608, 0.6767], ["O", 0.8305, 0.9891, 0.6913], ["O", 0.7609, 0.5946, 0.7682], ["O", 0.6554, 0.8658, 0.86], ["O", 0.1055, 0.1113, 0.82], ["O", 0.6109, 0.9105, 0.7991], ["O", 0.1566, 0.2983, 0.9596], ["Ga", 0.3796, 0.1284, 0.8922], ["Ga", 0.9567, 0.4302, 0.7217], ["O", 0.4018, 0.1625, 0.8156], ["O", 0.8657, 0.1911, 0.6477], ["O", 0.6002, 0.4238, 0.8062], ["O", 0.2178, 0.3777, 0.7861], ["O", 0.9561, 0.9926, 0.8633], ["Ta", 0.3576, 0.3778, 0.6746], ["Ga", 0.1733, 0.7917, 0.8896], ["O", 0.073, 0.6235, 0.7989], ["O", 0.9461, 0.3323, 0.8118], ["O", 0.4414, 0.6333, 0.8605], ["O", 0.7199, 0.7141, 0.9046], ["Ga", 0.8106, 0.8335, 0.939], ["Ga", 0.3142, 0.6431, 0.927], ["Ga", 0.2011, 0.6751, 0.8272], ["O", 0.7427, 0.6722, 0.7017], ["O", 0.0123, 0.4965, 0.6467], ["Ga", 0.5197, 0.6676, 0.7267], ["O", 0.4715, 0.9637, 0.9616], ["O", 0.3218, 0.6126, 0.9638], ["O", 0.8154, 0.6724, 0.6502], ["Ga", 0.8078, 0.8221, 0.6715], ["O", 0.3494, 0.3465, 0.852], ["O", 0.6952, 0.7975, 0.745], ["Ga", 0.1576, 0.9457, 0.7328], ["Ga", 0.6034, 0.9599, 0.9355], ["Ta", 0.5113, 0.3427, 0.8423], ["O", 0.0875, 0.8727, 0.8154], ["O", 0.9787, 0.7179, 0.8992], ["Ga", 0.7112, 0.259, 0.8857], ["O", 0.8284, 0.0015, 0.9143], ["O", 0.4874, 0.7963, 0.9134], ["O", 0.845, 0.3321, 0.7547], ["O", 0.6353, 0.4881, 0.8652], ["O", 0.1019, 0.3002, 0.8635], ["Ga", 0.8157, 0.317, 0.9415], ["Ga", 0.3147, 0.9739, 0.9493], ["Ga", 0.4435, 0.8642, 0.7809], ["O", 0.3957, 0.7011, 0.7532], ["O", 0.3243, 0.1348, 0.9609], ["Ga", 0.3933, 0.1016, 0.7778], ["O", 0.8326, 0.7132, 0.8404], ["O", 0.8365, 0.4577, 0.6976], ["O", 0.3603, 0.6942, 0.8084], ["O", 0.1419, 0.1899, 0.91]]}, "definitions": "The barrier for holes is the channel's valence edge less the insulator's, and that for electrons is the insulator's conduction edge less the channel's. By our own rule, the glass's valence edge passes over one filled level for every 20 anions, which in oxides usually puts it 0.2 to 0.7 eV under the highest, and with nitrogen can put it further. Its conduction edge passes over up to as many empty levels that are spread over fewer than ten atoms.", "run_times": ["r²SCAN and HSE06 on the channel's crystal (4 atoms): 11 s on 16 vCPUs (Intel Xeon).", "melt, quench and vibrations of the glass with PET-MAD, 6 runs (120 atoms): 2,611 to 5,065 s each on 4 vCPUs (AMD EPYC).", "r²SCAN relaxation of the glass in the DFT code, 6 runs (120 atoms): 136 to 478 s each on 16 vCPUs (AMD EPYC, Intel Xeon).", "levels of the glass in the DFT code, once with HSE06 and twice with dielectric-dependent PBE0, 6 runs (120 atoms): 366 to 683 s each on 16 vCPUs (AMD EPYC).", "melt and quench of the insulator on the channel with PET-MAD, 10 runs (302 atoms): 941 to 3,780 s each on 16 vCPUs (AMD EPYC, Intel Xeon).", "r²SCAN relaxation of the stack in the DFT code, 10 runs (392 atoms): 426 to 1,623 s each on 16 vCPUs (AMD EPYC, Intel Xeon)."]}